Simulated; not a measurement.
{"formula": "Co2As", "space_group": "P-62m", "property": "magnetic ground state among collinear orders", "method": {"name": "r²SCAN", "program": "dft", "known_error": "On metals of V to Ni other than oxides and halides in our tests, it told rightly whether a magnet has a net moment or is an antiferromagnet in 82 of 96, made strong magnets' net moments 14% too large on average, and gave moments to 13 of 22 that have no magnetic order. Its competing phases and elements may have used any of our builds. Put on one zero, their energies agreed within 0.13 meV per atom in nine of ten, but about one magnetic run in fifty ended in another state."}, "notes": ["The moments are spins alone, and a site's is that within a sphere whose radius is about 0.4 of its atom's shortest bond.", "A label such as Co1 counts that element's sites, in the structure's order.", "The polarisation is averaged over about 0.1 eV.", "Moments that are too large can reverse the polarisation's sign, as they do in iron.", "A real form can lie above another if it is made at high pressure or temperature. DFT can also misrank two forms, as r²SCAN puts rutile above anatase, and hcp Co above bcc.", "r²SCAN puts the magnetic metals Cr, Fe and Co too low in energy beside many of their compounds, so one that has been made can seem unstable, most of all where that element is among its competing phases.", "In our tests r²SCAN made most magnetic metals' net moments too large, a few by over half. A weak moment can be several times too large, and even a large one may not be real."], "caution": "Some of these results are doubtful; see the notes after them.", "structure": {"cell": {"a": 11.763, "c": 3.637}, "sites": [["Co", "3f", 0.2042, 0, 0], ["Co", "3f", 0.688, 0, 0], ["Co", "3g", 0.3728, 0, 0.5], ["Co", "3g", 0.8732, 0, 0.5], ["Co", "6j", 0.1767, 0.455, 0], ["Co", "6k", 0.1735, 0.6258, 0.5], ["As", "1a", 0, 0, 0], ["As", "2c", "1/3", "2/3", 0], ["As", "3f", 0.4935, 0, 0], ["As", "6k", 0.1589, 0.8223, 0.5]], "relaxed_in": "r²SCAN", "starting_structure": "a measured one from the Crystallography Open Database"}, "values": {"magnetic_order": "ferrimagnetic", "kind_of_order_is_decided_in_this_method": true, "net_moment_μB_per_formula_unit": 1.11, "magnetisation_T": 0.36, "site_moments_μB": {"Co1": 1.66, "Co2": -1.4, "Co3": 0.74, "Co4": 0.45, "Co5": 0.27, "Co6": 1.4}, "spin_polarisation_at_fermi_level_percent": 13, "list_of_orders": [{"order": "the ground state's order (spins opposed in none of the Co3–Co6 pairs at 2.64 Å, none of the Co5–Co6 pairs at 2.72 Å and all of the Co2–Co5 pairs at 2.84 Å)", "energy_meV_per_magnetic_atom": 0}, {"order": "spins opposed in none of the Co3–Co6 pairs at 2.64 Å, 1/3 of the Co5–Co6 pairs at 2.72 Å and 2/3 of the Co2–Co5 pairs at 2.84 Å", "energy_meV_per_magnetic_atom": 13.9}, {"order": "spins opposed in none of the Co3–Co6 pairs at 2.64 Å, none of the Co5–Co6 pairs at 2.72 Å and half of the Co2–Co5 pairs at 2.84 Å (0.3 to 1.7 μB on only 11/12 of the Co)", "energy_meV_per_magnetic_atom": 14.9}]}, "ground_state": {"method": "r²SCAN", "program": "dft", "energy_above_hull_meV_per_atom": 133}, "notes_on_the_results": {"notes": ["By their coarse meshes of k-points, the list's energies can be several meV off.", "Another structure of this formula, one built by analogy with a form of Co₂P, in space group Pnma, lies 6 meV per atom below the crystal.", "Spins are parallel out to 2.93 Å, and opposed in all of the Co2–Co6 pairs at 3.08 Å and in all of the Co1–Co2 pairs at 3.23 Å. That leaves out the Co atoms with smaller moments.", "This is the lowest state found from 80 collinear starts. The list's distances and energies, per magnetic atom, are from rougher runs with fewer k-points, on the structure relaxed from parallel spins. Some spins of a parallel start turned over by themselves, so there is no relaxed parallel state to compare with. One of the rougher runs did end with its spins parallel (0.3 to 1.5 μB on only 7/8 of the Co), at +59 on the list's scale. The list leaves out further states, from +17.3 up. The atoms that count as magnetic here are 5/8 of the Co."]}}